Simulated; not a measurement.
{"formula": "KFeCrF6", "space_group": "C2/c", "property": "band gap", "method": {"name": "HSE06, without phonons or spin–orbit coupling", "program": "dft", "known_error": "In our tests on 44 magnetic insulators of 3d metals, HSE06 missed the measured gap, mostly an edge of absorption, by 0.7 eV on average, and was usually too wide."}, "notes": ["The least direct gap is taken within one spin.", "HSE06's band edges were sought on its k-mesh, at points where the ground state's bands lie at or near their edges, and where its own levels pointed to a narrower gap. So a place that symmetry doesn't fix is usually taken from those bands, and is only rough.", "Excitations within a partly filled d shell can absorb light far below this gap.", "Coordinates of k are in the reciprocal axes of the conventional cell.", "The remaining notes are on the crystal's structure and ground state.", "The crystal's structure is within 0.1 Å of space group P-31c.", "r²SCAN+U can choose the wrong magnetic order, or give one to a crystal that really has none.", "With a U, an order of the d orbitals can distort a crystal far more than it really does."], "caution": "The crystal's structure or ground state is in some doubt; see the notes after the results.", "structure": {"cell": {"a": 5.338, "b": 9.322, "c": 11.264, "beta": 90.03}, "sites": [["K", "4a", 0, 0, 0], ["Fe", "4e", 0, 0.3339, 0.25], ["Cr", "4e", 0, 0.6665, 0.25], ["F", "8f", 0.1267, 0.4896, 0.6558], ["F", "8f", 0.1638, 0.1931, 0.654], ["F", "8f", 0.1978, 0.1784, 0.1577]], "relaxed_in": "r²SCAN+U (U = 2.5 eV on Fe and 1 eV on Cr)", "starting_structure": "a calculated one from the Alexandria database"}, "values": {"band_gap_eV": 3.55, "gap_type": "between opposite spins", "valence_top_at": "zone-boundary point k = (0, 1, 0)", "conduction_bottom_at": "near k = (0.6, 0.08, 0)", "least_direct_gap_eV": 4.22, "least_direct_gap_at": "near k = (0.29, 1, −0.16)", "sizes_of_the_largest_moments_within_atomic_spheres_μB": {"Fe": 3.51, "Cr": 2.43}}, "ground_state": {"method": "r²SCAN+U", "program": "dft", "energy_above_hull_meV_per_atom": 13, "band_gap_eV": 2.67, "magnetic_order": "ferromagnetic", "kind_of_order_is_decided_in_this_method": false}, "notes_on_the_results": {"notes": ["The valence top is in the minority spin, and the conduction bottom in the other.", "The remaining notes are on the crystal's structure and ground state.", "The crystal's relaxation began in space group P-31c with 18 atoms in the primitive cell, and didn't keep that symmetry.", "The magnetic order is undecided, since the lowest states are too close to rank with confidence."]}, "run_times": {"this_property": ["HSE06 single point with band energies (18 atoms, 30 k-points, bands at 6 k-points, spin-polarised): 2.1 min on 16 vCPUs (Intel Xeon)."]}}